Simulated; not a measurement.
{"formula": "K2Sn(OH)6", "space_group": "R-3", "property": "spin–orbit splittings at the band edges", "method": {"name": "r²SCAN with spin–orbit coupling", "program": "dft", "known_error": "In our tests on 11 semiconductors with no atom heavier than tellurium, r²SCAN's split-off energies were typically 5% under the measured ones (in Carrier and Wei, arXiv:cond-mat/0403409), while its gaps are usually too narrow, and its spin splittings have had only one test against measurement (Sakano et al., arXiv:1205.3005)."}, "notes": ["The bands, and so the gap, were made self-consistent with spin–orbit coupling, with no atom moved.", "The crystal has an inversion, which with time reversal keeps every level twofold, so no band's spins are split.", "The remaining notes are on the crystal's structure and ground state.", "The gap in r²SCAN is typically 20 to 30% too narrow, by our tests."], "structure": {"cell": {"a": 6.553, "c": 12.604}, "sites": [["K", "6c", 0, 0, 0.2884], ["Sn", "3a", 0, 0, 0], ["O", "18f", 0.04, 0.4611, 0.7598], ["H", "18f", 0.0043, 0.562, 0.8038]], "relaxed_in": "r²SCAN", "starting_structure": "a measured one from the Crystallography Open Database"}, "values": {"r²SCAN_gap_without_the_coupling_eV": 4.61, "r²SCAN_gap_with_the_coupling_eV": 4.61, "valence_top_at": "Γ", "conduction_bottom_at": "Γ", "valence_spin_splitting_meV": 0, "valence_spin_splitting_coefficient_α_eV_Å": 0, "conduction_spin_splitting_meV": 0, "conduction_spin_splitting_coefficient_α_eV_Å": 0}, "ground_state": {"method": "r²SCAN", "program": "dft", "energy_above_hull_meV_per_atom": 0, "magnetic_order": "none"}, "notes_on_the_results": {"notes": ["Without the coupling, neither edge is a threefold level that lies clear of the other bands, so no split-off energy is given."]}, "run_times": {"this_property": ["r²SCAN+SOC single point with band energies (15 atoms, 4×4×4 k-mesh, with a search for the band edges over many further k-points): 8 s on 16 vCPUs (AMD EPYC)."]}}